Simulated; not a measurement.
{"formula": "YSc2AlN", "space_group": "P4/mmm", "property": "relaxed structure and formation energy", "method": {"name": "r²SCAN", "program": "dft", "known_error": "On compounds other than oxides and halides in our tests, it missed measured formation enthalpies by 0.06 eV per atom and volumes by 1.6% on average. Its competing phases and elements may have used any of our builds. Put on one zero, their energies agreed within 0.13 meV per atom in nine of ten, but about one magnetic run in fifty ended in another state."}, "notes": ["A learned potential took the relaxation's first steps, and DFT finished it. No distortion of lower symmetry was looked for, except any that an order of spins or orbitals brings, so the crystal may be unstable against one.", "The hull is built from a list of measured and predicted phases of these elements, in the same method. Most of those were relaxed by a learned potential and then loosely by DFT, which in a few left the potential's cell as it was.", "In our tests the cohesive energies of 22 transition metals missed by 0.4 eV per atom on average, and a compound carries its elements' errors in proportion.", "The states at the Fermi level are averaged over about 0.1 eV.", "The formation energy is relative to hcp Y (ferromagnetic in r²SCAN, unlike the real metal; the moments lower that metal by about 40 meV per Y atom), hcp Sc (ferromagnetic in r²SCAN, unlike the real metal; the moments lower that metal by about 40 meV per Sc atom), fcc Al and N₂ molecules.", "Our list of phases has no other structure of this formula, so none was compared."], "structure": {"cell": {"a": 4.445, "c": 4.718}, "sites": [["Y", "1a", 0, 0, 0], ["Sc", "2e", 0, 0.5, 0.5], ["Al", "1c", 0.5, 0.5, 0], ["N", "1b", 0, 0, 0.5]], "relaxed_in": "r²SCAN", "before_relaxation": {"source": "a calculated one from the Alexandria database", "space_group": "P4/mmm", "cell": {"a": 4.459, "c": 4.74}, "sites": [["Y", "1a", 0, 0, 0], ["Sc", "2e", 0, 0.5, 0.5], ["Al", "1c", 0.5, 0.5, 0], ["N", "1b", 0, 0, 0.5]]}}, "values": {"formation_energy_eV_per_atom": -1.119, "energy_above_hull_meV_per_atom": 31, "cohesive_energy_eV_per_atom": 5.23, "band_gap_eV": 0.0, "states_at_fermi_level_per_eV_per_atom": 0.47, "unenhanced_sommerfeld_coefficient_mJ_per_K2_per_mol_of_atoms": 1.1, "density_g_per_cm3": 3.92, "volume_Å3_per_atom": 18.65, "magnetic_order": "none", "dimensions_of_bonding": 3, "is_polar": false, "nearest_neighbours_Å": {"Sc–N": 2.22, "Y–N": 2.36, "Y–Al": 3.14}, "neighbours": {"Y": "2 N at 2.36 Å (180° apart), 4 Al at 3.14 Å and 8 Sc at 3.24 Å", "Sc": "2 N at 2.22 Å (180° apart), 4 Sc at 3.14 Å, 4 Y at 3.24 Å and 4 Al at 3.24 Å", "Al": "4 Y at 3.14 Å and 8 Sc at 3.24 Å [cuboctahedron]", "N": "4 Sc at 2.22 Å and 2 Y at 2.36 Å [NSc₄Y₂ octahedron]"}, "lowest_mixture_of_other_formulas": [{"formula": "Sc3AlN", "space_group": "Pm-3m", "share_of_atoms": 0.667, "formation_energy_eV_per_atom": -1.197, "structure_is_by_analogy": true}, {"formula": "Y3AlN", "space_group": "Pm-3m", "share_of_atoms": 0.333, "formation_energy_eV_per_atom": -1.059, "structure_is_by_analogy": true}], "energy_above_that_mixture_meV_per_atom": 31}, "notes_on_the_results": {"notes": ["No lower state came from starting with parallel or opposed spins."]}, "run_times": {"relaxation_and_ground_state": ["The learned potential PET-MAD, first guess at the structure, which DFT may not use (5 atoms): 12 s on 4 vCPUs (AMD EPYC).", "r²SCAN single point, 13 runs: from 6 s (5 atoms, 320 k-points, light settings) to 22 s (10 atoms, 160 k-points, spin-polarised, light settings) on 4 vCPUs (AMD EPYC), summing to 2.5 min.", "r²SCAN relaxation (5 atoms, 392 k-points, 4 steps): 11 s on 4 vCPUs (AMD EPYC).", "r²SCAN single point with band energies (5 atoms, 490 k-points, bands at 228 k-points): 11 s on 4 vCPUs (AMD EPYC).", "Together these used 12 vCPU-minutes."]}}